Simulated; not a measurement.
{"formula": "InSbS", "space_group": "C2/m", "property": "Seebeck coefficient against doping and temperature", "of": {"carriers": "holes"}, "method": {"name": "Boltzmann equation at a constant relaxation time, on r²SCAN's bands with spin–orbit coupling and without rVV10", "program": "The DFT code and BoltzTraP2 26.3.1"}, "notes": ["BoltzTraP2 interpolated the bands from 385 k-points that symmetry leaves distinct, and misses further points near the edges by about 1 meV.", "Each mass is that of one parabolic band with as many holes and the same conductivity or Seebeck coefficient.", "The values without an axis are for grains of all orientations side by side. In so low a symmetry the axes are the conductivity's principal ones, which are found anew at each doping and temperature.", "While one sign of carrier conducts, the coefficient depends on how the relaxation time changes with energy, and not on its length. The second set of values has scattering in proportion to the density of states, which in doped crystals missed measurements by more, nearly always falling short, and sometimes had the wrong sign.", "The highest power factor is sought among the dopings of 10¹⁷ to 10²¹ per cm³ that give the coefficient the carriers' own sign, and leave the Fermi level within 0.5 eV of the gap.", "Doping only moves the Fermi level in the static crystal's bands, which is crude at 10²¹ per cm³. Phonon drag and polarons are left out, and whether the crystal can be so doped or so heated isn't calculated.", "The remaining notes are on the crystal's structure and ground state.", "Without spin–orbit coupling, a narrow gap in r²SCAN+rVV10 of a compound of Sb, Te, Hg or Tl can be too wide as well as too narrow."], "caution": "Some of these results are doubtful; see the notes after them.", "structure": {"cell": {"a": 12.235, "b": 3.984, "c": 7.87, "beta": 112.81}, "sites": [["In", "4i", 0.176, 0, 0.1063], ["Sb", "4i", 0.1584, 0, 0.448], ["S", "4i", 0.3891, 0, 0.1122]], "relaxed_in": "r²SCAN+rVV10", "starting_structure": "a calculated one from the Alexandria database"}, "values": {"net_doping_per_cm3": [1e+18, 1e+19, 1e+20, 1e+21], "seebeck_coefficient_microvolt_per_K": {"300 K": [485, 290, 119, 34], "600 K": [577, 379, 191, 63], "900 K": [619, 434, 242, 91]}, "seebeck_coefficient_with_scattering_by_density_of_states_microvolt_per_K": {"300 K": [432, 239, 84, -5], "600 K": [525, 329, 146, 7], "900 K": [528, 377, 186, 26]}, "seebeck_coefficient_by_axis_microvolt_per_K": {"best conducting": {"300 K": [482, 286, 113, 25], "600 K": [567, 369, 180, 46], "900 K": [611, 418, 225, 66]}, "second": {"300 K": [476, 282, 147, 65], "600 K": [611, 413, 218, 114], "900 K": [621, 454, 257, 155]}, "third": {"300 K": [524, 327, 123, 29], "600 K": [594, 398, 218, 52], "900 K": [649, 485, 298, 74]}}, "conductivity_over_relaxation_time_1e18_per_ohm_m_s": {"300 K": [0.044, 0.44, 4.1, 31], "600 K": [0.04, 0.4, 3.8, 30], "900 K": [0.037, 0.37, 3.5, 28]}, "conductivity_over_relaxation_time_by_axis_1e18_per_ohm_m_s": {"best conducting": {"300 K": [0.1, 1.0, 9.1, 55], "600 K": [0.087, 0.87, 8.1, 51], "900 K": [0.075, 0.75, 7.1, 47]}, "second": {"300 K": [0.017, 0.16, 1.7, 20], "600 K": [0.018, 0.18, 1.9, 21], "900 K": [0.019, 0.18, 1.9, 22]}, "third": {"300 K": [0.014, 0.15, 1.4, 19], "600 K": [0.015, 0.15, 1.5, 18], "900 K": [0.017, 0.16, 1.7, 16]}}, "undoped_seebeck_coefficient_microvolt_per_K": {"600 K": -482, "900 K": -328}, "undoped_seebeck_coefficient_with_scattering_by_density_of_states_microvolt_per_K": {"600 K": -852, "900 K": -566}, "undoped_seebeck_coefficient_by_axis_microvolt_per_K": {"best conducting": {"600 K": -164, "900 K": -204}, "second": {"600 K": -537, "900 K": -243}, "third": {"600 K": -829, "900 K": -563}}, "undoped_conductivity_over_relaxation_time_1e18_per_ohm_m_s": {"600 K": 0.00011, "900 K": 0.0073}, "undoped_conductivity_over_relaxation_time_by_axis_1e18_per_ohm_m_s": {"best conducting": {"600 K": 0.00013, "900 K": 0.0081}, "second": {"600 K": 0.0001, "900 K": 0.0069}, "third": {"600 K": 0.0001, "900 K": 0.0068}}, "undoped_carriers_of_each_sign_per_cm3": {"600 K": 730000000000000.0, "900 K": 5.4e+16}, "fermi_level_below_the_valence_band_top_eV": {"300 K": [-0.08, -0.02, 0.07, 0.33], "600 K": [-0.22, -0.1, 0.04, 0.32], "900 K": [-0.38, -0.2, -0.01, 0.29]}, "conductivity_mass_in_electron_masses": {"300 K": [0.64, 0.64, 0.69, 0.9], "600 K": [0.7, 0.71, 0.73, 0.94], "900 K": [0.77, 0.77, 0.79, 1.0]}, "seebeck_mass_in_electron_masses": {"300 K": [0.94, 0.94, 0.96, 1.1], "600 K": [0.95, 0.95, 0.96, 1.1], "900 K": [0.97, 0.98, 0.98, 1.1]}, "highest_power_factor_over_relaxation_time_1e10_W_per_m_K2_s": {"300 K": 5.9, "600 K": 15, "900 K": 26}, "doping_at_that_power_factor_per_cm3": {"300 K": 7e+19, "600 K": 2e+20, "900 K": 4e+20}, "seebeck_coefficient_at_that_power_factor_microvolt_per_K": {"300 K": 138, "600 K": 144, "900 K": 144}, "gap_of_these_bands_eV": 1.11}, "ground_state": {"method": "r²SCAN+rVV10", "program": "dft", "energy_above_hull_meV_per_atom": 57, "magnetic_order": "none"}, "notes_on_the_results": {"notes": ["The undoped crystal's own electrons and holes change the coefficient by 10 μV/K or more up to 10¹⁸ per cm³ at 900 K, and the second set's often at heavier doping and lower temperature too. Those values hang on the gap, and on giving electrons and holes the same relaxation time. r²SCAN usually makes a gap too narrow. HSE06 gives these bands a gap of 1.34 eV.", "The bands have a gap of 1.11 eV, against a gap of 1.16 eV without spin–orbit coupling.", "Within 0.3 eV of their top, the valence bands have maxima at the zone-boundary point k = (1, 0, −0.5) (one valley). Here k is in the reciprocal axes of the conventional cell. Valleys with a barrier of under 15 meV between them count as one.", "The undoped values hang on the gap, and the coefficient above all on the assumption that electrons and holes have the same relaxation time. At 600 and 900 K they hold only for a perfect crystal, since a real one's defects can outnumber so few carriers. At 600 K the coefficient can be tens of μV/K off, since the sums count no state over 18 kT from the Fermi level. At 300 K the gap is too wide for the sums to give them.", "The remaining notes are on the crystal's structure and ground state.", "The crystal lies 57 meV per atom above another structure of this formula, one from our own calculations in space group Pnma."], "on_the_method": {"known_error": "In our only tests with gaps over 1 eV in r²SCAN, on three oxides and TiCoSb, whose gaps reach 2.2 eV, it fell short of all 14 measured coefficients, typically by a third."}}, "run_times": {"this_property": ["r²SCAN single point, 2 runs (6 atoms): 3 s (60 k-points) and 10 s (240 k-points) on 4 vCPUs.", "r²SCAN single point with band energies (6 atoms, 60 k-points, bands at 114 k-points): 4 s on 16 vCPUs (AMD EPYC).", "r²SCAN single point with band energies, 3 runs (6 atoms, 60 k-points): from 3 s (bands at 11 k-points) to 5 s (bands at 22 k-points) on 4 vCPUs, summing to 12 s.", "r²SCAN+SOC single point with band energies, 3 runs (6 atoms, 60 k-points): from 15 s (bands at 69 k-points) to 26 s (bands at 155 k-points) on 16 vCPUs (AMD EPYC), summing to 67 s.", "BoltzTraP2, band interpolation and Boltzmann transport (6 atoms, 6 bands, 385 irreducible k-points): 4 s on 4 vCPUs (Intel Xeon).", "BoltzTraP2, band interpolation and search for valleys (6 atoms, 6 bands, 385 irreducible k-points): 3 s on 4 vCPUs (Intel Xeon).", "Together these used 21 vCPU-minutes."]}}